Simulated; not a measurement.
{"material": "amorphous Ca₆₄Ti₂₆La₁₀", "nominal_atomic_percent": {"Ca": 64.0, "La": 10.0, "Ti": 26.0}, "how_its_cells_were_made": "The learned potential PET-MAD-S 1.6 cooled 6 melts of about 100 atoms (starting temperature 1600 to 1800 K) at 17 to 20 K/ps, with its pressure corrected to DFT's, to 45% of their starting temperature, and then to 300 K in a few ps. VASP, in r²SCAN at one k-point, without spin, then relaxed each glass's atoms and volume at 0 K. So fast a quench leaves more disorder than a real glass has, and the composition may really crystallise or unmix.", "caution": "Some of these results are doubtful; see the notes after them.", "cell": "Number 1 of 6. One cell's values scatter about the glass's.", "atoms_in_the_cell": {"Ca": 64, "La": 10, "Ti": 26}, "structure": {"method": "A learned potential's quench, relaxed in r²SCAN by VASP.", "cubic_cell_side_angstrom": 15.355, "positions_angstrom": {"Ca": [[10.0, 4.38, 9.16], [3.84, 13.22, 11.13], [11.14, 10.27, 2.85], [0.33, 1.71, 2.22], [9.94, 0.88, 9.86], [0.64, 1.15, 8.04], [10.0, 12.64, 8.96], [13.25, 13.98, 8.37], [9.19, 10.18, 5.91], [9.21, 7.09, 3.04], [11.99, 7.99, 0.0], [2.05, 3.19, 14.36], [0.36, 13.17, 1.45], [2.69, 9.35, 10.36], [9.9, 10.38, 12.5], [4.21, 5.99, 11.96], [14.95, 7.91, 8.92], [8.12, 8.48, 15.17], [6.5, 11.68, 8.71], [9.81, 0.84, 14.41], [5.42, 13.2, 14.69], [14.99, 8.78, 13.0], [0.15, 12.73, 12.01], [6.03, 5.2, 15.33], [9.46, 8.7, 9.21], [0.71, 11.82, 8.21], [1.91, 6.78, 14.92], [0.42, 5.15, 11.6], [8.84, 12.16, 0.33], [7.85, 13.81, 12.1], [11.75, 2.52, 2.07], [11.98, 6.79, 11.56], [13.22, 0.31, 5.05], [9.85, 4.81, 14.88], [2.26, 5.09, 8.21], [15.0, 1.24, 11.36], [8.12, 2.14, 6.52], [3.75, 3.48, 2.32], [8.55, 6.25, 6.46], [6.01, 4.23, 8.8], [7.7, 0.09, 1.82], [11.86, 14.06, 12.0], [11.62, 14.01, 2.13], [6.57, 0.22, 9.08], [13.84, 4.62, 14.86], [5.98, 9.95, 12.39], [13.74, 0.49, 14.71], [12.49, 10.39, 7.05], [3.52, 2.19, 5.81], [7.62, 2.91, 11.96], [11.9, 2.98, 12.06], [12.93, 10.58, 10.58], [1.27, 14.25, 4.96], [12.86, 11.68, 14.69], [5.52, 1.5, 14.47], [3.66, 14.2, 7.6], [3.47, 1.99, 10.85], [11.26, 3.39, 5.66], [2.15, 14.94, 14.18], [5.61, 5.27, 4.96], [15.04, 3.54, 5.48], [12.12, 6.91, 6.79], [8.12, 3.45, 2.9], [7.93, 6.62, 11.79]], "La": [[0.44, 5.69, 2.54], [5.5, 7.98, 7.97], [12.81, 6.15, 3.23], [3.71, 15.12, 2.28], [2.62, 10.72, 14.31], [3.6, 10.67, 6.61], [15.12, 9.56, 1.69], [13.98, 11.79, 4.41], [13.65, 4.11, 8.81], [6.19, 14.85, 5.09]], "Ti": [[8.55, 13.97, 6.42], [8.66, 12.91, 3.91], [6.53, 8.64, 4.89], [2.4, 5.83, 4.91], [1.86, 10.97, 3.89], [6.01, 12.55, 2.71], [5.52, 10.32, 0.8], [7.41, 10.22, 2.95], [4.1, 7.96, 4.93], [6.02, 7.98, 2.22], [13.7, 8.54, 4.31], [12.57, 1.83, 8.27], [4.0, 12.72, 4.41], [0.06, 9.5, 5.99], [10.91, 13.18, 5.51], [4.65, 10.21, 3.43], [3.65, 6.74, 2.52], [15.28, 6.78, 5.75], [6.49, 11.59, 5.18], [4.66, 8.06, 15.26], [10.75, 0.11, 6.94], [3.46, 11.97, 1.79], [2.86, 9.22, 1.63], [9.77, 0.04, 4.49], [2.12, 7.99, 6.73], [1.53, 8.23, 4.03]]}}, "density": {"method": "The volume that VASP's r²SCAN gave after the learned potential's quench.", "known_error": "Against 31 measured amorphous metals it was 3% high on average, and its root-mean-square error in a change was 9%.", "g_per_cm3": 2.38}, "resistivity": {"method": "Calculated by the Kubo–Greenwood formula, in r²SCAN without spin, by our plane-wave PAW DFT code, at 500 eV on a shifted 3×3×3 mesh. The formula's delta function is broadened to a half-width of 0.1 eV at 1/e of its height. The conductivity is averaged over the axes. The structure is VASP's relaxed one, with no thermal motion, so the temperature enters only by the Fermi function. Spin–orbit coupling, localisation beyond the cell, and a real sample's impurities, voids and surfaces are left out.", "known_error": "It narrowly missed our bar on 93 measured amorphous metals with under 40% of Mn, Fe and Co. It was about 10% low on average, and the root-mean-square error of the logarithm was 26% (32% among films), against 53% for one constant. By a split made afterwards, the 71 that are based on transition metals give 21% against 28%, with 83% of clearly different pairs in the right order, where our bar is 85%. All ten that measure over 300 µΩ cm came out at 0.4 to 0.7 of that. Only one of the 93 held nitrogen, and none was a boride or phosphide of an early transition metal.", "at_300_k_microohm_cm": 145.0, "at_other_broadenings_microohm_cm": {"0.05 eV": 143.0, "0.2 eV": 146.0, "0.4 eV": 166.0}, "notes_on_the_results": {"cautions": ["Among the checked alloys that were calculated at 100 to 200 µΩ cm, one constant did as well as this method (22%), so a small difference from another such alloy may not be real."]}}, "density_of_states": {"method": "Our sums over the same levels, in r²SCAN without spin, by our plane-wave PAW DFT code, each broadened by exp(−x²/s²) with s = 0.15 eV, and counting both spins.", "known_error": "It wasn't checked against measurements. A measured Sommerfeld coefficient is larger than the bare one, by the electrons' coupling to vibrations and spins.", "at_the_fermi_level_per_ev_and_atom": 1.3}, "notes_on_the_results": {"caution": ["Some or all of this alloy's cells have partly unmixed, into domains about as wide as a cell. So the values can depend on the cell's size, and needn't be a uniform glass's."]}, "run_times": ["r²SCAN ground state and Kubo–Greenwood sums in our DFT code (100 atoms): 940 s on 16 vCPUs (AMD EPYC)."]}